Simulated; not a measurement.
{"subject": "Segregation of B as an interstitial to the coincidence interface of C54 TiSi2(001) with N-terminated TiN(111)", "series": ["Guests as interstitials at the coincidence interface of C54 TiSi2(001) with N-terminated TiN(111), in which the guest changes", "B as an interstitial at the interfaces of TiSi2 (C54), in which the other material or the faces that meet changes"], "method": "Plane-wave PAW r²SCAN, at a cutoff of 510 eV, with no spin–orbit coupling, zero-point energy or entropy. The periodic cell has 253 sites and one guest for every 1.38 nm² of the interface, 12.6 Å from its images. Its size is fixed, and its second interface, whose atoms are held, is 11.9 Å away across the TiSi2. The learned potential PET-MAD proposed forms at the interface from 66 starts. r²SCAN relaxed 6 of those forms, mostly the likeliest to be lowest. The perfect crystal, in a cell of 96 sites, was searched likewise. The potential also started the guest on the host's sites, with that atom pushed into a hole or onto the face, and in further holes. Forms that DFT found lower from those are included. Throughout, the perfect crystal included, the guest is an added atom. It may prefer another sort of site, which isn't compared here. A guest beside a vacancy wasn't tried, and a large one may lie lower there. Nor was it tried on the sites of the TiN or inside that, where it may lie lower. Relaxations ran to 0.015 eV/Å, looser than the program's default, on 4 k-points with a Gaussian smearing of 0.25 eV. Each energy is a single point on 21 k-points, at a smearing of 0.15 eV, with a search for lower electronic states, extrapolated to no smearing. In those the program solves a few k-points and interpolates to the rest, which isn't its default, and the search's trials take a coarser mesh. The other cells' meshes are about as dense. The other methods are such single points on r²SCAN's lowest structures, scaled to their own volume of TiSi2: PBEsol (480 eV, lengths × 0.996) and RPBE (480 eV, lengths × 1.0114). Neighbours are an element's atoms up to 1.25 times as far as its nearest. A segregation energy is a form's energy less that of the guest's lowest form in the perfect crystal, so a negative one means that the interface binds it. Whether the guest would dissolve or precipitate isn't tested.", "known_errors": "In our tests on 6 cases at interfaces, twice the area moved the lowest segregation energy by 0.04 eV on average (8% of the mean size, and at most 0.11 eV), and the change in the work of separation by 0.07 eV on average (8% of the mean size, and at most 0.18 eV). Harder searches on other potentials found a form over 0.05 eV lower, in the bulk or at the interface, in none of 20 random cases, and on the faces in 4 of 20. None of those tests had a compound wire or SiO2. An added guest in a conducting compound has many forms. ", "lab_check": "Too few measurements could be compared to pass or fail our segregation energies at interfaces. Against the only one, a loosely measured enthalpy at Al's interface with Al₂O₃, r²SCAN bound the guest too weakly, by 57% of the measured size.", "clean_interface": {"method": "r²SCAN", "surface_cells_of_wire_and_partner": [7, 19], "angle_between_their_shortest_lattice_vectors_deg": 4.2, "wire_strain_percent": 0, "partner_principal_strains_percent": [-3.1, -3.6], "wire_thickness_A": 11.9, "partner_thickness_A": 9.1, "wire_atoms_in_a_full_layer": 21, "wire_atoms_added_at_the_interface": -6, "wires_outer_layers": [{"atoms": 15, "spacing_from_the_partners_first_layer_A": 1.25}], "pairs_across_the_interface": {"Si-N": {"shortest_A": 1.71, "within_2.18_A": {"pairs_per_nm2": 8.7, "mean_A": 1.79}}, "Si-Ti": {"shortest_A": 2.63, "within_3.25_A": {"pairs_per_nm2": 7.3, "mean_A": 2.9}}, "Ti-N": {"shortest_A": 1.96, "within_2.77_A": {"pairs_per_nm2": 17.4, "mean_A": 2.04}}, "Ti-Ti": {"shortest_A": 2.81, "within_3.84_A": {"pairs_per_nm2": 17.4, "mean_A": 2.94}}}, "parted_face": "The faces keep the interface's own arrangement or number of atoms, so they aren't both perfect.", "work_of_adhesion_against_a_perfect_face_J_m2": 3.46, "work_of_parting_one_layer_within_the_wire_J_m2": 2.88, "doubts": ["Some of these results are doubtful; see the notes after them."], "found_by": "learned potentials' searches over translations and the number of the wire's formula units, with the lowest forms relaxed in r²SCAN. The orientation and termination were chosen, and the interface was kept sharp.", "antisites": "The clean interface already has Ti on a site of the crystal's Si (0.5 Å from the plane) and Si on sites of the crystal's Ti (2.7 to 3.0 Å from the plane). Sites here are named by their atoms in the clean cell. So a guest or vacancy in such an atom's place is really on the other sublattice, and its binding includes that antisite's removal, while the other element in its place restores the crystal's order.", "notes_on_the_results": {"doubts": ["At this strain the bare N-terminated face is metastable. "]}}, "in_the_perfect_crystal": [{"form": "interstitial", "r²SCAN": {"nearest_site_of_the_clean_cell_A": 1.68, "guest_to_neighbours_A": {"Si": [2.0, 2.0, 2.03, 2.03], "Ti": [2.49, 2.49, 2.62, 2.62, 3.06]}, "guest_Voronoi_volume_A3": 9.4, "largest_move_of_the_host_A": 0.32, "guest_Bader_charge_e": -2.35}}], "at_the_interface": [{"form": "interstitial, 0.9 Å from the plane", "such_places_per_nm2": 0.73, "r²SCAN": {"nearest_site_of_the_clean_cell_A": 1.1, "guest_to_neighbours_A": {"N": [1.48]}, "guest_Voronoi_volume_A3": 10.9, "largest_move_of_the_host_A": 1.17, "guest_Bader_charge_e": 0.1, "segregation_energy_eV": -0.77}}, {"form": "near a site of Si, whose atom it has pushed into a hole, 2.4 Å from the plane", "such_places_per_nm2": 0.73, "r²SCAN": {"site_without_the_guest": {"neighbours": "5 Si at a mean 2.63 Å and 3 Ti at a mean 2.60 Å", "Voronoi_volume_A3": 15.9}, "guest_to_the_pushed_atom_A": 1.97, "guest_off_that_site_A": 0.81, "guest_to_neighbours_A": {"Si": [1.94, 1.97, 2.0], "Ti": [2.4, 2.43, 2.58]}, "guest_Voronoi_volume_A3": 12.0, "largest_move_of_the_host_but_for_the_pushed_atom_A": 1.14, "guest_Bader_charge_e": -2.24, "segregation_energy_eV": -0.29}}, {"form": "interstitial, 0.7 Å from the plane", "such_places_per_nm2": 0.73, "r²SCAN": {"nearest_site_of_the_clean_cell_A": 1.16, "guest_to_neighbours_A": {"N": [1.4]}, "guest_Voronoi_volume_A3": 11.1, "largest_move_of_the_host_A": 1.08, "guest_Bader_charge_e": 0.36, "segregation_energy_eV": -0.25}}, {"form": "interstitial, 1.8 Å from the plane", "such_places_per_nm2": 0.73, "r²SCAN": {"nearest_site_of_the_clean_cell_A": 1.82, "guest_to_neighbours_A": {"Si": [1.95, 1.99, 2.01], "Ti": [2.35, 2.51, 2.61]}, "guest_Voronoi_volume_A3": 10.7, "largest_move_of_the_host_A": 0.29, "guest_Bader_charge_e": -2.11, "segregation_energy_eV": -0.19}}, {"form": "interstitial, 3.9 Å from the plane", "such_places_per_nm2": 0.73, "r²SCAN": {"nearest_site_of_the_clean_cell_A": 1.69, "guest_to_neighbours_A": {"Si": [2.0, 2.02, 2.04, 2.1], "Ti": [2.38, 2.45, 2.6]}, "guest_Voronoi_volume_A3": 9.9, "largest_move_of_the_host_A": 0.57, "guest_Bader_charge_e": -2.19, "segregation_energy_eV": 0.05}}, {"form": "interstitial, 1.6 Å from the plane", "such_places_per_nm2": 0.73, "r²SCAN": {"nearest_site_of_the_clean_cell_A": 1.72, "guest_to_neighbours_A": {"Si": [1.97, 1.98, 2.22, 2.35], "Ti": [2.3, 2.5, 2.57], "N": [2.69, 2.92]}, "guest_Voronoi_volume_A3": 10.8, "largest_move_of_the_host_A": 0.64, "guest_Bader_charge_e": -2.02, "segregation_energy_eV": 0.32}}], "lowest_form": {"segregation_energy_eV": {"r²SCAN": -0.77, "PBEsol": -0.75, "RPBE": -0.74}, "agreement": "The methods agree on the sign. In r²SCAN, PBEsol and RPBE the interface binds the guest. They span 0.03 eV, or 4% of the largest."}, "cohesion": {"method": "The cell is parted between its two materials by 13 Å of vacuum, with a dipole correction, and relaxed. The change in the work of separation is the guest's energy on the faces less that in its lowest form at the interface (Rice and Wang's measure), so a positive one strengthens it and a negative one embrittles it. This is ideal brittle parting, with no plasticity, and it matters only as far as the guest gathers there. r²SCAN relaxed 8 of the potential's forms on the faces. The two materials stay joined at the cell's second interface.", "lab_check": "This sort missed its lab check, of the sign of a guest's effect on adhesion. With the guest in the lowest form that counted on either face, r²SCAN (in some cases r²SCAN+rVV10) had the right sign in 12 of 13 cases where it lowers a measured adhesion, and in 6 of 11 where it raises one (3 of 11 before we found values on oxides' faces unsound, and stopped counting them). With the guest kept on the wire's face those were 9 of 13 and 9 of 11. Most of the measurements are loose, and a bare face can be far more reactive than a real one.", "doubts": ["Some of these results are doubtful; see the notes after them."], "with_the_guest_on_the_face_of_the_wire": {"form": "added, 0.5 Å beneath the outermost plane of the face of TiSi2, though open to the vacuum", "r²SCAN": {"guest_to_neighbours_A": {"Si": [1.96, 2.1], "Ti": [2.2, 2.28, 2.31]}, "largest_move_of_the_host_A": 1.09, "guest_Bader_charge_e": -1.86, "change_in_work_function_eV": -0.06, "segregation_energy_eV": -0.94}, "change_in_work_of_separation_eV_per_guest": {"r²SCAN": -0.17, "PBEsol": -0.08, "RPBE": -0.18}, "at_this_coverage": {"r²SCAN": {"J_m2": -0.02, "percent_of_the_clean_work": -0.5}}, "agreement": "The methods agree on the sign. In r²SCAN, PBEsol and RPBE it lowers the work of this parting, which isn't the easiest. They span 0.10 eV, or 56% of the largest."}, "with_the_guest_on_the_face_of_the_other_material": {"form": "added, 0.3 Å beyond the outermost plane of the face of TiN", "r²SCAN": {"guest_to_neighbours_A": {"N": [1.47, 1.48, 1.48]}, "largest_move_of_the_host_A": 0.27, "guest_Bader_charge_e": 2.21, "change_in_work_function_eV": -0.62, "segregation_energy_eV": -3.33}, "change_in_work_of_separation_eV_per_guest": {"r²SCAN": -2.55, "PBEsol": -3.05, "RPBE": -2.4}, "at_this_coverage": {"r²SCAN": {"J_m2": -0.3, "percent_of_the_clean_work": -6.9}}, "agreement": "The methods agree on the sign. In r²SCAN, PBEsol and RPBE it lowers the work of separation of the interface. They span 0.65 eV, or 21% of the largest."}, "notes_on_the_results": {"doubts": ["A form that counts on the faces moves three or more of the host's atoms by over 0.6 Å in this narrow cell, so its energy may depend on the coverage. ", "In r²SCAN and RPBE, on the faces, the cell without the guest is magnetic, which may be an artefact.", "The clean TiSi2 parts more easily within itself, so this isn't where the joint would break, and its own atoms may also gain by staying on the other face.", "So its faces are metastable, and the value of a guest that disturbs them is unsure by up to about 3.9 eV."]}}, "structure": {"about": "The lowest form at the interface, relaxed in r²SCAN, in Å, from the guest outwards. The interface is normal to z.", "cell": [[11.873, 4.132, 0.0], [2.315, 12.397, 0.0], [0.306, 0.094, 21.004]], "atoms": "B 0.00 0.00 0.00; N -0.49 0.34 1.35; Si 2.06 0.66 0.05; Si -1.22 0.33 -1.78; Si 0.22 -2.30 0.02; Ti 1.11 -0.81 -1.88; Ti -2.04 1.34 0.36; N 2.37 0.14 1.68; N 0.74 -2.26 1.68; Ti 0.86 -0.58 2.76; Si -1.38 -2.26 -1.80; N 1.08 2.80 1.54; N -2.22 -2.00 1.62; Si 1.94 2.02 -1.95; Ti -0.31 2.03 2.73; Ti -1.95 -0.40 2.87; Si -3.44 -1.06 0.70; N -1.76 2.94 1.54; N -3.36 0.48 1.63; Ti -0.37 3.80 0.38; Si 3.57 0.10 -1.64; Si -1.34 3.08 -2.09; Si 1.37 -3.44 -1.67; Ti -3.64 -0.92 -1.75; Ti 2.51 1.86 2.75; Ti -0.78 -3.02 2.76; Si 1.18 0.50 -4.04; Ti -1.24 -0.91 -3.95; Ti 2.59 3.35 0.34; Ti -2.17 -3.65 0.30; N 1.00 1.09 4.03; N -0.61 -1.34 4.05; Si -3.68 1.76 -1.75; Si -1.31 1.70 -4.02; Si 3.43 -2.29 -2.06; N 3.68 -2.51 1.20; N -1.84 1.30 4.03; Ti 3.74 -0.75 2.82; Ti 2.10 -3.20 2.82; Si 1.14 -2.26 -4.03; Si 1.08 4.32 -1.72; Ti -3.19 2.23 2.78; Si 4.62 -1.27 0.30; Si 2.89 -3.86 0.29; N 2.24 -1.53 4.01; N -0.88 -4.65 1.51; N 4.02 2.55 1.56; Ti 1.05 3.22 -4.01; Ti -0.51 0.36 5.32; Si -3.62 0.46 -3.94; Ti 1.30 4.47 2.76; Si -4.36 3.21 -0.03; Ti -3.66 -2.77 2.90; Si -1.10 -4.87 -2.15; Si -1.09 -3.46 -4.07; N 5.24 -0.16 1.54; Si -3.72 -3.58 -1.81; N -0.24 3.70 4.02; Ti 3.53 -0.85 -4.09; N -4.92 -1.81 1.58; N -3.48 -1.09 4.09; N 2.12 -4.83 1.54; Si 3.40 1.93 -3.97; N -0.12 5.35 1.55; Ti -1.61 4.60 2.76; Si 4.13 3.38 -1.78; N 3.86 0.88 4.03; N 0.63 -3.93 4.02; Ti -4.92 -0.12 2.84; Ti 2.35 0.13 5.25; Ti 0.75 -2.24 5.27; N -4.60 3.18 1.67; Si -3.65 -2.31 -3.93; N 2.60 3.49 4.05; N -2.25 -3.71 4.06; N -3.73 -4.38 1.61; N 2.77 5.17 1.44; Ti 1.10 2.77 5.29; Ti -2.10 -2.04 5.33; Ti 0.47 -5.55 2.68; Ti 5.32 1.59 2.75; Ti -5.07 -3.56 0.42; Ti -3.63 3.21 -3.91; Ti -0.08 1.14 -6.13; Ti 1.32 6.12 0.25; Si -1.25 4.71 -3.94; Ti -3.36 0.58 5.30; Ti -1.77 2.96 5.29; Si -0.01 -1.58 -6.16; N -4.74 1.51 4.06; Ti 1.12 -4.98 -3.90; Ti 5.54 3.24 0.44; N -3.14 3.91 4.03; Ti -2.41 -5.39 2.72; Si 3.56 -3.64 -4.06; Ti 4.08 4.25 2.80; Si -2.53 -0.23 -6.09; Si 2.26 -0.20 -6.21; N 0.88 -0.60 6.54; Si -5.94 -2.43 -1.75; N 5.13 -1.75 4.01; N 3.52 -4.14 4.02; N -0.38 2.02 6.53; Ti 3.64 -2.48 5.27; N -1.98 -0.37 6.57; Si -3.30 -5.91 -1.27; Si 3.46 4.62 -3.93; Si 3.20 5.99 -1.80; Si -2.44 2.54 -6.09; Si 2.31 2.54 -6.15; Ti 3.99 2.56 5.27; Si 0.97 5.83 -3.95; Ti -0.85 -4.66 5.33; N 2.49 1.83 6.49; Ti -2.45 -2.94 -6.10; Si -0.16 3.89 -6.07; Ti 2.33 -2.95 -6.18; N -0.75 -2.99 6.57; Ti -3.59 -5.08 -3.85; Ti 4.39 5.86 0.41; N -5.14 -3.49 4.06; N 1.34 6.11 4.03; Ti 5.26 -0.10 5.27; Ti 2.03 -4.87 5.26; Ti -4.98 -1.81 5.31; N 3.75 -0.81 6.47; Si -0.08 -4.37 -6.14; Ti -0.15 5.37 5.30; N 2.13 -3.22 6.49; N 5.48 3.26 4.04; N 5.64 4.90 1.59; N -3.26 2.25 6.54; Ti 5.81 3.23 -3.87; Ti -4.67 3.18 5.26; Ti 4.66 1.15 -6.10; Ti -4.85 1.16 -6.06; Ti -5.20 -5.17 2.81; Ti -3.73 -4.42 5.35; Ti 2.73 5.15 5.31; Ti 1.01 1.05 7.76; Si -4.80 -1.57 -6.09; Si 6.08 4.79 -1.67; Si 4.74 -1.57 -6.21; Ti -0.59 -1.32 7.85; N -3.63 -2.74 6.58; N 1.23 4.43 6.55; Si -5.94 -3.64 -3.97; Ti -6.01 -5.13 -1.86; Ti -1.84 1.31 7.80; N -4.87 -0.15 6.54; N -1.65 4.66 6.53; Ti 2.29 -1.56 7.72; N -3.85 -6.11 4.06; N 4.21 5.89 4.03; Si -0.13 -0.29 -8.31; Ti 2.26 5.31 -6.07; Si 4.61 3.90 -6.09; Si -0.02 2.60 -8.17; N 5.37 1.61 6.50; Si -5.10 -6.92 -0.07; Si -2.38 -5.68 -6.01; Ti -3.49 -1.06 7.80; Ti -0.28 3.69 7.79; N 0.52 -5.59 6.56; Ti 3.86 0.86 7.69; Ti 0.61 -3.91 7.74; Si -4.86 3.87 -6.13; Si -2.41 -1.52 -8.25; Ti -2.47 1.15 -8.29; Si 2.32 -1.49 -8.31; N 4.09 4.22 6.55; Ti 2.35 1.19 -8.41; N -2.36 -5.37 6.58; N -5.35 -6.82 1.65; Ti -0.10 -3.00 -8.38; Si -4.81 -4.40 -6.10; Ti 2.60 3.47 7.81; Ti -2.27 -3.68 7.85; N -0.43 0.30 9.04; Si 5.74 5.93 -3.94; Ti 5.76 6.55 2.81; Ti 5.61 4.92 5.34; Ti -4.76 1.54 7.75; Ti -3.17 3.93 7.75; N 2.47 0.13 8.94; N 1.11 2.68 8.88; N 0.89 -2.33 9.02; Si 2.32 3.93 -8.19; Si -2.50 3.85 -8.20; Ti 3.53 -4.13 7.74; Ti 5.11 -1.75 7.79; N -1.77 2.96 8.85; N -2.08 -1.93 9.10; Si -2.48 -4.43 -8.08; Ti 5.76 7.40 -1.86; Si -4.90 -0.25 -8.21; Si 4.67 -0.24 -8.36; Si 2.31 -4.35 -8.28; Si -6.00 -6.40 -4.04; N -3.37 0.68 9.06; Ti -0.05 5.30 -8.13; Si 4.70 2.58 -8.18; Si -4.76 2.56 -8.21; N -5.26 -5.14 6.57; N 3.64 -2.51 8.90; Ti -5.16 -3.44 7.82; N 3.98 2.50 8.83; Si 0.04 -5.73 -8.22; Ti 4.70 -3.00 -8.33; Ti 1.29 6.09 7.85; N -0.83 -4.65 8.86; Ti -4.82 -2.99 -8.31; Ti 5.47 3.29 7.78; Si -6.34 -7.65 -1.95; Ti -5.36 -6.81 5.28; Si 4.68 6.73 -6.10; N 5.13 0.00 9.01; Si -1.03 0.75 -10.31; N -4.98 -1.77 9.00; Ti 1.34 -0.76 10.37; N -4.65 3.21 8.83; Ti -4.78 -7.12 -6.10; N -0.28 5.32 9.09; Ti -6.82 -7.56 2.79; Ti 4.23 5.88 7.79; Ti -3.89 -6.08 7.82; Si 1.04 2.18 -10.39; N -3.86 -4.35 8.99; Si -1.79 -2.58 -10.32; N 2.00 -4.88 9.42; Ti 4.66 5.33 -8.28; N 5.70 6.59 6.53; Si 3.80 0.39 10.29; Ti -1.24 3.32 -10.40; Si 1.32 -3.44 10.38; N 2.72 5.13 9.46; Si -4.78 -5.76 -8.24; Ti -3.72 -0.93 -10.46; Si 3.42 -2.24 -10.37; Si 1.20 4.57 -10.19; Si -3.71 1.71 -10.47; Ti 3.51 3.24 -10.42; Ti -1.28 -5.05 -10.24; N 5.61 4.95 8.94; Si -3.63 -4.13 -10.32; Si -3.54 4.55 -10.39; N -6.87 -7.54 6.50; Si -5.99 -2.01 -10.38; Si 3.45 6.08 -10.42; N -5.43 -6.80 9.05; Si -3.43 -6.53 -10.28; Si 5.82 4.62 -10.36; Ti -5.61 -5.09 10.40; Ti 5.94 7.34 -10.45"}, "run_times": ["relaxations with the learned potential PET-MAD, which propose the guest's sites, 4 runs (96 to 253 atoms): 104 to 850 s each on 16 vCPUs (AMD EPYC, Intel Xeon).", "r²SCAN relaxation, 2 runs (96 to 97 atoms): 71 to 91 s each on 8 vCPUs (AMD EPYC).", "r²SCAN single point, with a search for lower electronic states, in the DFT code, 2 runs (96 to 97 atoms): 318 to 448 s each on 8 vCPUs (AMD EPYC, Intel Xeon).", "PBEsol stresses of the perfect crystal, for its lattice, in the DFT code (6 atoms): 76 s on 16 vCPUs (AMD EPYC).", "PBEsol single point, with a search for lower electronic states, in the DFT code, 2 runs (96 to 97 atoms): 155 to 182 s each on 8 vCPUs (AMD EPYC).", "RPBE stresses of the perfect crystal, for its lattice, in the DFT code (6 atoms): 59 s on 16 vCPUs (AMD EPYC).", "RPBE single point, with a search for lower electronic states, in the DFT code, 2 runs (96 to 97 atoms): 148 to 215 s each on 8 vCPUs (AMD EPYC).", "r²SCAN relaxation, 17 runs (253 to 254 atoms): 19 to 55 s each on one H100.", "r²SCAN relaxation, 11 runs (253 to 254 atoms): 485 to 1,464 s each on 16 vCPUs (AMD EPYC, Intel Xeon, Intel Xeon 6975P-C).", "r²SCAN single point, with a search for lower electronic states, in the DFT code, 7 runs (253 to 254 atoms): 804 to 1,067 s each on 32 vCPUs (AMD EPYC, Intel Xeon).", "PBEsol single point, with a search for lower electronic states, in the DFT code, 5 runs (253 to 254 atoms): 50 to 71 s each on one H100.", "PBEsol single point, with a search for lower electronic states, in the DFT code (253 atoms): 901 s on 32 vCPUs (Intel Xeon).", "RPBE single point, with a search for lower electronic states, in the DFT code, 5 runs (253 to 254 atoms): 35 to 83 s each on one H100.", "RPBE single point, with a search for lower electronic states, in the DFT code (253 atoms): 505 s on 32 vCPUs (AMD EPYC).", "r²SCAN single point, with a search for lower electronic states, in the DFT code, in which at least one calculation stopped for want of memory (253 atoms): 2,854 s on 32 vCPUs (Intel Xeon).", "r²SCAN single point, with a search for lower electronic states, in the DFT code, 4 runs (253 to 254 atoms): 104 to 163 s each on one H100."]}